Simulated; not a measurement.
{"formula": "KTbS2", "space_group": "R-3m", "property": "point defect", "of": {"defect": "K vacancy"}, "method": {"name": "r²SCAN+rVV10 supercell at one k-point, searched from several starting structures in PBEsol, corrected for its size, and set against HSE06's band edges", "program": "VASP 6.6.1, with our DFT code for the band edges and the permittivity, and pydefect 0.10.1 for the correction", "known_error": "This sort of defect wasn't checked systematically, but donors' levels deeper than 0.1 eV were 0.4 eV from measured ones on average, and anion vacancies' 0.6 eV, and localised holes were up to 0.8 eV too deep; formation energies were 0.5 eV off for Schottky and Frenkel pairs, nearly all in halides, and a like calculation of neutral oxygen vacancies was 0.8 eV off."}, "notes": ["Charges from +1 to −1 were calculated, in a supercell of 48 atoms whose images lie 11.1 Å apart. There, at one mean-value k-point, away from Γ, VASP relaxed eight defect structures with PBEsol, and then, with r²SCAN+rVV10, the best at each charge that the defect held. A relaxation stops, often at its first step in the second functional, once it is predicted to gain under 4 meV more in the first or 8 meV in the second, and that gain is counted. One that runs out of steps may have up to 50 meV left. The size correction (after Kumagai and Oba) uses a static permittivity of 7.0 to 13.4 by axis.", "The remaining notes are on the crystal's structure and ground state.", "Tb is calculated as trivalent, with its 4f electrons held in the core, so their moment and levels are left out. Its PAW file is pslibrary's, regenerated with an added f projector that was set by agreement with VASP.", "The gap in r²SCAN+rVV10 is usually too narrow, but the 4f levels that are left out, above all Pr's and Tb's, can really lie inside a wide gap, and make the real one narrower still."], "caution": "Some of these results are doubtful; see the notes after them.", "structure": {"cell": {"a": 4.037, "c": 21.801}, "sites": [["K", "3a", 0, 0, 0], ["Tb", "3b", 0, 0, 0.5], ["S", "6c", 0, 0, 0.2351]], "relaxed_in": "r²SCAN+rVV10", "starting_structure": "a measured one from the Crystallography Open Database"}, "values": {"host_band_gap_eV": 3.2, "stable_charges": [1, 0, -1], "further_charges_may_be_stable": true, "transition_levels": [{"charges": "+1/0", "above_valence_band_eV": 0.29, "below_conduction_band_eV": 2.91}, {"charges": "0/-1", "above_valence_band_eV": 0.37, "below_conduction_band_eV": 2.83, "kind": "hole localised at the defect"}], "formation_energy_with_fermi_level_at_valence_band_top_eV": {"+1": 1.17, "0": 1.47, "-1": 1.83}, "formation_energy_with_fermi_level_in_mid_gap_eV": 0.23, "growth_for_these_energies": {"favours_the_defect": "most", "chemical_potentials_from_elements_at_0_K_eV": {"K": -2.62}, "in_equilibrium_with": ["solid TbS₂ from the Materials Project"]}, "opposite_growth": {"chemical_potentials_from_elements_at_0_K_eV": {"K": 0.0}, "in_equilibrium_with": ["elemental K"], "adds_to_formation_energy_eV": 2.62}, "unpaired_electrons": {"+1": 0, "0": 1, "-1": 0}}, "ground_state": {"method": "r²SCAN+rVV10", "program": "our DFT code", "energy_above_hull_meV_per_atom": 0, "magnetic_order_without_4f_moments": "none"}, "notes_on_the_results": {"notes": ["Aligned by the mean electrostatic potential, HSE06's valence-band top lies 0.36 eV below r²SCAN+rVV10's, and its conduction-band bottom 0.22 eV above r²SCAN+rVV10's, whose gap is 2.62 eV with the supercell's settings. The 4f electrons of Tb are held in the core, so any band edge, level or trapping that they would bring is left out. Unless it is said below, a deep level stays put while those edges move, so its depth changes by that edge's shift.", "At the level (0/−1) the hole is localised on a pair of S that were 3.74 Å apart. Its energy is taken from the orbital that it empties, in the distorted cell with that orbital filled, since r²SCAN would spread it out, and moves with the valence-band top from r²SCAN to HSE06. In our tests holes that spread this far over their neighbours came out 0.2 to 0.3 eV too deep in a cell of the usual size.", "At a charge of −1, its 6 nearest S (at first 3.17 Å away) move about 0.05 Å outwards. At a charge of +1, one S atom nearby moves 1.1 Å towards the site, and then has 1 S at 2.11 Å, while one other S atom moves 1.1 Å towards the site. At a charge of 0 the defect has the localised hole. It is shared by two S, which close from 3.74 to 3.50 Å and hold 37% and 22% of its orbital.", "The following capture's numbers are only for information, and aren't settled, since the carrier is loosely trapped, and in GaN such a one's emission came out 0.8 eV too low. At a charge of 0 the defect can capture an electron from the conduction-band bottom, which frees 2.83 eV. The atoms then move, by 3.1 amu^½ Å in mass-weighted distance, and give 0.53 eV to phonons, so the emission peaks at 2.30 eV. Of that relaxation, 0.22 eV is the correction for the cell's size, mostly for the ions' polarisation beyond it. The motion and its forces are only those within the cell. By the forces that set off that motion, the phonons' mean energy is 23 meV, and so the Huang–Rhys factor is 22. That makes the band 0.26 eV wide at half its height in the cold, and 0.40 eV at 300 K. The two states' parabolas cross 2.5 eV up, which is the classical barrier to capture without light. Any error in HSE06's gap passes into these energies.", "With the Fermi level at the valence-band top, Tb on K's site and a distant vacancy of Tb together cost 0.8 eV less, so there this vacancy may turn into such a pair.", "With the Fermi level less than 1.37 eV below the conduction-band bottom its energy is below zero, so it would form until it had pushed the Fermi level back.", "The charge 0 is stable by only 0.04 eV, which is within this method's error, so it may not be stable at all. Only the nearest neighbours are listed, so longer bonds may be left out. HSE06 often makes so wide a gap too narrow, by a few tenths of an eV or, in the widest, by over 2 eV, so levels may lie further from one edge or both than is given, and one just inside the true gap may be missed. The edges' error also passes into the formation energies of charged states, and of those with a shallow or localised carrier."]}, "run_times": {"this_property": ["Our DFT code, r²SCAN single point, 2 runs (4 atoms): 6 s (108 k-points) and 8 s (400 k-points) on 4 vCPUs (AMD EPYC).", "Our DFT code, r²SCAN single point with band energies, 3 runs (4 atoms): from 5 s (108 k-points, bands at 8 k-points) to 7 s (196 k-points, bands at 4 k-points) on 4 vCPUs (AMD EPYC), summing to 19 s.", "Our DFT code, HSE06 single point (4 atoms, 108 k-points): 12 s on 16 vCPUs (AMD EPYC).", "Our DFT code, r²SCAN DFPT Γ-point phonons, permittivity and Born charges with their ground state (4 atoms, 108 k-points, 256-point k-mesh for the field's response in a reduced basis, 400-point k-mesh for the sum of the electric susceptibility): 2.7 min on 4 vCPUs (AMD EPYC).", "pydefect, finite-size charge corrections, 11 runs: 2 to 4 s each on 4 vCPUs (AMD EPYC), summing to 27 s.", "Its runs, timed or not, include those on the perfect crystal, and any on an element, but not those behind its hull of competing phases."]}}